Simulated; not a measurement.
{"formula": "MgZrCoPt", "space_group": "F-43m", "property": "optical response and colour of a metal", "method": {"name": "r²SCAN", "program": "dft", "known_error": "In our tests on 21 metals, its reflectance near 633 nm missed the measured one by 4 percentage points in the median, but by 19 to 28 in copper, TiN and AuAl₂, and in an earlier test by 38 in VN."}, "notes": ["The spectrum is that of independent particles, without local fields or spin–orbit coupling. The free electrons' damping isn't calculated, but taken as 0.1 eV. The transitions between bands are smeared by 0.1 eV, and their lifetimes, which would smooth peaks and dips, are left out.", "A reflectance is a flat surface's at normal incidence, and the colour is that of its mirror reflection in daylight. They and ε are means over polarisations. The film is free-standing and has that mean ε, and the sunlight is AM1.5G. The sphere is far smaller than the wavelength, and a value for a range is a mean over photon energy.", "These are the figures of the magnetic order that is given, and can change much with that order. The plasma energy and colour can be far off if the moments are false. Its magnetic order, with its orbitals, has less symmetry than the structure, and so adds to any difference between polarisations. Domains, or warmth, would average that part out.", "The lowest plasmon is taken as the first energy at which ε₁ rises through zero with an ε₂ under 2, or under 5 if that zero is sharp. The strongest peak of energy loss can lie far higher. Over 8 eV ε₁ often grazes zero, so the plasmon can be many eV wide, and another zero could have counted. Its energy hasn't been tested against measurement.", "The remaining notes are on the crystal's structure and ground state.", "r²SCAN puts the magnetic metals Cr, Fe and Co too low in energy beside many of their compounds, so one that has been made can seem unstable, most of all where that element is among its competing phases.", "r²SCAN can give a metal moments that are too large, or that the real one lacks, and can choose the wrong order."], "values": {"unscreened_plasma_energy_of_free_electrons_eV": 3.85, "lowest_plasmon_eV": 13.96, "interband_onset_eV": null, "reflectance_percent": {"450 nm": 49, "550 nm": 53, "633 nm": 49, "650 nm": 49}, "permittivity_at_633_nm": {"ε1": 8.6, "ε2": 20}, "interband_ε2": {"0.5 eV": 62, "0.75 eV": 20, "1 eV": 13, "1.25 eV": 13, "1.5 eV": 18, "2 eV": 20, "3 eV": 15, "5 eV": 7.9}, "colour_CIELAB": {"L*": 77, "a*": -3, "b*": 3, "C*": 4}, "sunlight_absorbed_by_an_opaque_piece_percent": 48, "daylight_through_a_10_nm_film_percent": 21, "absorption_of_a_small_sphere_in_water_um2_per_um3": {"400 to 700 nm": 13, "700 to 1350 nm": 6.4}, "mean_interband_ε2_from_800_to_2500_nm": 20}, "structure": {"cell": {"a": 6.392}, "sites": [["Mg", "4a", 0, 0, 0], ["Zr", "4b", 0.5, 0.5, 0.5], ["Co", "4c", 0.25, 0.25, 0.25], ["Pt", "4d", 0.75, 0.75, 0.75]], "relaxed_in": "r²SCAN", "starting_structure": "a calculated one from the Alexandria database"}, "ground_state": {"method": "r²SCAN", "program": "dft", "energy_above_hull_meV_per_atom": 26, "magnetic_order": "antiferromagnetic"}, "notes_on_the_results": {"notes": ["The mean ε₁ first rises through zero at 1.07 eV, but with an ε₂ of 14 that is too damped to count as a plasmon. The lowest zero that is sharp, or has little loss, is the plasmon at 13.96 eV.", "Up to 8 eV, the mean ε₂ of the transitions between bands has a local peak of 22 at 2.2 eV. It is already over 1 at 0.3 eV, the lowest energy that is looked at, so no onset is given. A clear window, in which it stays under 1 just above the plasmon, is looked for only where the plasmon lies under 5 eV.", "Between 0.5 and 5 eV, a small sphere of it in water absorbs with its most prominent peak at 1.06 eV, where its cross-section for each volume is 7.6 μm² per μm³ and ε is −1.1 + 14i for the polarisation that absorbs most. By 5 eV that cross-section has risen further, to 60. The sphere's plasmon needs ε₁ near −3.5 and a small ε₂.", "From 3.13 eV to 3.49 eV, ε₁ is negative for one polarisation and positive for another, and that is the widest of several such stretches. But to count as hyperbolic it has to be larger in size than ε₂ in both, and no such range is 0.05 eV wide. Within that stretch it comes nearest at 3.21 eV, where ε is −1.0 + 15i along c and 0.93 + 14i along b."]}, "run_times": {"this_property": ["r²SCAN single point with independent-particle optics (8 atoms, 640 k-points, 320-point k-mesh for the optics, 128 bands, k·p interpolation between the k-points, spin-polarised): 2.2 min on 4 vCPUs (AMD EPYC)."]}}